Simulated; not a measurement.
{"formula": "KNa3RuO5", "space_group": "C2/m", "property": "band gap", "method": {"name": "HSE06, without phonons or spin–orbit coupling", "program": "dft", "known_error": "In our one test on a magnet of a 4d or 5d metal HSE06's gap was about 2 eV wider than the measured one, and in 44 magnetic insulators of 3d metals it missed by 0.7 eV on average."}, "notes": ["Whether the gap is direct is judged in the zone of the magnetic cell, which is twice as large as the crystal's primitive cell and folds its bands.", "Excitations within a partly filled d shell can absorb light far below this gap.", "The remaining notes are on the crystal's structure and ground state.", "r²SCAN can choose the wrong magnetic order, or give one to a crystal that really has none."], "caution": "The crystal's structure or ground state is in some doubt; see the notes after the results.", "values": {"band_gap_eV": 2.63, "gap_type": "indirect", "least_direct_gap_eV": 2.67}, "structure": {"cell": {"a": 8.931, "b": 7.393, "c": 9.002, "beta": 104}, "sites": [["K", "4g", 0, 0.2492, 0], ["Na", "4i", 0.31, 0, 0.2248], ["Na", "8j", 0.0962, 0.2441, 0.3849], ["Ru", "4i", 0.1915, 0, 0.7587], ["O", "4i", 0.025, 0, 0.238], ["O", "4i", 0.2452, 0, 0.9631], ["O", "4i", 0.4074, 0, 0.7523], ["O", "8j", 0.1645, 0.215, 0.6556]], "relaxed_in": "r²SCAN", "starting_structure": "a guess, made by putting other elements into another crystal's structure, and relaxing or resizing it with learned potentials"}, "ground_state": {"method": "r²SCAN", "program": "dft", "energy_above_hull_meV_per_atom": 0, "band_gap_eV": 1.3, "magnetic_order": "antiferromagnetic"}, "notes_on_the_results": {"notes": ["The remaining notes are on the crystal's structure and ground state.", "The ground state leaves out spin–orbit coupling, which is strong on Ru, and can change or remove the moments, and with them the order and any gap."]}, "run_times": {"this_property": ["HSE06 single point with band energies (40 atoms, 18 k-points, bands at 8 k-points, spin-polarised): 1.9 min on 32 vCPUs (Intel Xeon)."]}}